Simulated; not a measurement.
{"formula": "Ba2PaOsO8", "space_group": "P-1", "property": "magnetic ground state among collinear orders", "method": {"name": "r²SCAN", "program": "dft", "known_error": "On insulators without a U in our tests, it told rightly whether a magnet has a net moment or is an antiferromagnet in 124 of 135, missed measured ordered moments by 0.4 μB on average, and gave an order to 9 of 22 that really have none. Its competing phases and elements may have used any of our builds. Put on one zero, their energies agreed within 0.13 meV per atom in nine of ten, but about one magnetic run in fifty ended in another state."}, "notes": ["The moments are spins alone, and a site's is that within a sphere whose radius is about 0.4 of its atom's shortest bond. That holds only a third to three quarters of a 4d or 5d ion's spin.", "A label such as O1 counts that element's sites, in the structure's order.", "The values with spin–orbit coupling rest on a further run, with no atom moved and the spins started along c. All the others leave it out.", "Few compounds of Pa have been made, so a missing competing phase is likelier than usual.", "The magnetic orders were compared without spin–orbit coupling, which is strong on Os, and can change which is lowest."], "caution": "Some of these results are doubtful; see the notes after them.", "values": {"magnetic_order": "antiferromagnetic", "kind_of_order_is_decided_in_this_method": true, "net_moment_μB_per_formula_unit": 0.0, "site_moments_μB": {"Os": [0.33, -0.33], "O1": [0.1, -0.1], "O2": [0.09, -0.09], "O3": [0.03, -0.03]}, "with_spin_orbit": {"sizes_of_spin_moments_μB": {"Os": 0.32}}, "without_it_on_the_same_k_points": {"sizes_of_spin_moments_μB": {"Os": 0.33}}, "list_of_orders": [{"order": "the ground state's order (spins opposed in all of the Os–Os pairs at 5.87 Å, none at 6.48 Å and all at 6.62 Å)", "energy_meV_per_magnetic_atom": -21}, {"order": "spins opposed in all of the Os–Os pairs at 5.87 Å, all at 6.48 Å and all at 6.62 Å", "energy_meV_per_magnetic_atom": -21}, {"order": "spins opposed in none of the Os–Os pairs at 5.87 Å, none at 6.48 Å and all at 6.62 Å", "energy_meV_per_magnetic_atom": -21}, {"order": "spins opposed in none of the Os–Os pairs at 5.87 Å, all at 6.48 Å and all at 6.62 Å", "energy_meV_per_magnetic_atom": -20}, {"order": "parallel spins", "energy_meV_per_magnetic_atom": 0}]}, "structure": {"cell": {"a": 5.85, "b": 6.482, "c": 6.634, "alpha": 75.14, "beta": 76.24, "gamma": 68.86}, "sites": [["Ba", "2i", 0.3917, 0.343, 0.3142], ["Pa", "1a", 0, 0, 0], ["Os", "1b", 0, 0, 0.5], ["O", "2i", 0.189, 0.0759, 0.2277], ["O", "2i", 0.2088, 0.0607, 0.6523], ["O", "2i", 0.1968, 0.7098, 0.5209], ["O", "2i", 0.242, 0.6945, 0.0199]], "relaxed_in": "r²SCAN", "starting_structure": "a calculated one from the Alexandria database"}, "ground_state": {"method": "r²SCAN", "program": "dft", "energy_above_hull_meV_per_atom": 79}, "notes_on_the_results": {"notes": ["By their coarse meshes of k-points, the list's energies can be several meV off.", "Spins are opposed in all of the Os–Os pairs at 5.85 Å and in none at 6.48 Å. The spins form alternating (101) layers, 4.5 Å apart.", "This is the lowest state found from nine collinear starts. The list's distances and energies, per Os, are from rougher runs with fewer k-points, on the structure relaxed from parallel spins. With the two compared states relaxed and with the full k-points, this state lies 22 meV per Os below parallel spins. The list leaves out further states, from −1.0 up.", "Without a U, the gap in r²SCAN of a compound with moments on an open d shell can be several times too narrow."]}}